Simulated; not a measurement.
{"material": "amorphous Nb₅₁Bi₄₀Hf₉ oxide", "family": "optical oxide films and glasses", "design": {"base": "Nb", "second": "Hf", "second_percent": 9, "third": "Bi", "third_percent": 40, "fourth": null, "fourth_percent": 0}, "nominal_atomic_percent": {"Bi": 13.09, "Hf": 2.95, "Nb": 16.69, "O": 67.27}, "method": "One cell of this glass, which learned potentials quenched from the melt and DFT then relaxed. One cell's values scatter about the glass's. Springs kept the hot anions from pairing. So fast a quench leaves more disorder than a real glass has, and the composition may really crystallise or unmix. VASP then calculated the cells in r²SCAN+rVV10 at one k-point, without spin. A cell counts as relaxed if no force is over 0.15 eV/Å. A learned potential proposes how the ions follow a strain or a field, and directions in which it slides are pinned. That can leave one cell's modulus a fifth too high. The moduli are Voigt's averages, an upper bound. Neighbours are counted within 1.32 times the cation's usual distance to its three nearest anions, and their means are over the cations. The mean bond length averages each kind of bond's median. The formation energy is from the elements' crystals and molecules, whose runs had their own cutoff and k-meshes, with no correction. The electrons' responses are plain r²SCAN's. The spectrum is of independent electrons on a finer mesh, with the empty bands raised by HSE06's shift. Tauc's line is fitted where α is 30,000 to 200,000 per cm, and no gap is given where it ends well below the cells' lowest transitions. The index is at 633 nm, from ε∞ in a finite field, with that spectrum's dispersion.", "check_against_measurements": {"summary": "Against measurements on dense films and bulk glasses of oxides and oxynitrides, this method's mean error, and its root-mean-square error in a change, were: density 1% low and 5% (45 cases); Young's modulus 18% low and 21% (29 cases); index 1% high and 3% (34 cases); dielectric constant κ 3% low and 37% (76 cases); Tauc gap 13% low and 23% (31 cases, and 1 with no value). Over amorphous materials of all sorts, they were 1% high and 2% for 50 bond lengths, and 1% high and 13% for 53 coordination numbers. No formation energy or thermal conductivity was compared.", "properties": {"density": {"bar": "met", "least_change_taken_as_resolved": "12%"}, "Young's modulus": {"bar": "missed, with an error in a change of 21% (23% among films), against a bar of 11% and 64% for predicting no change", "least_change_taken_as_resolved": "26%"}, "refractive index": {"bar": "missed, with an error in a change of 4.1% among films, against a bar of 3.5% and 19% for predicting no change", "least_change_taken_as_resolved": "7%"}, "dielectric constant κ": {"bar": "missed, with an error in a change of 37% (45% among films), against a bar of 15% and 90% for predicting no change", "least_change_taken_as_resolved": "57%"}, "Tauc gap": {"bar": "missed, with an error in a change of 23%, against a bar of 9% and 39% for predicting no change", "least_change_taken_as_resolved": "26%"}, "mean bond length": {"bar": "missed, with an error in a change of 2.7% among films, against a bar of 2% and 22% for predicting no change", "least_change_taken_as_resolved": "4%"}, "mean coordination number": {"bar": "missed, with an error in a change of 13% (15% among films), against a bar of 10% and 69% for predicting no change", "least_change_taken_as_resolved": "17%"}}}, "atoms_in_the_cell": {"Bi": 14, "Hf": 3, "Nb": 16, "O": 67}, "density_g_per_cm3": 6.476, "youngs_modulus_gpa": 51.516, "mean_coordination": 5.576, "mean_bond_length_angstrom": 2.108, "formation_energy_ev_per_atom": -2.422, "bulk_modulus_gpa": 38.979, "shear_modulus_gpa": 20.128, "hse06_gap_between_levels_at_gamma_ev": 3.992, "failures": ["It gave no response to a field. The electrons didn't reach self-consistency."], "structure_from_the_learned_potential": {"cubic_cell_side_angstrom": 11.654, "positions_angstrom": {"Bi": [[7.668, 10.18, 3.903], [0.144, 10.333, 10.653], [4.37, 1.295, 11.028], [8.935, 1.001, 9.022], [10.703, 4.512, 4.78], [8.102, 9.235, 10.717], [9.21, 3.882, 0.739], [3.603, 4.928, 10.885], [10.308, 0.654, 2.613], [2.58, 10.905, 5.486], [6.666, 7.052, 7.209], [0.742, 1.92, 8.947], [4.24, 1.277, 2.97], [1.621, 7.039, 1.304]], "Hf": [[9.437, 4.395, 8.594], [8.947, 9.887, 6.966], [5.603, 6.885, 2.125]], "Nb": [[10.664, 6.679, 10.673], [2.139, 4.644, 6.931], [8.596, 1.805, 5.716], [1.26, 3.002, 1.063], [6.503, 3.635, 8.565], [7.3, 0.496, 1.194], [4.986, 2.178, 6.285], [11.36, 8.941, 4.18], [9.211, 7.023, 1.933], [2.81, 7.694, 4.648], [2.126, 7.331, 8.769], [10.596, 7.177, 7.016], [3.059, 10.295, 9.011], [6.39, 4.481, 4.598], [1.826, 11.112, 1.759], [4.927, 8.274, 10.963]], "O": [[9.306, 5.309, 2.55], [8.604, 7.769, 6.979], [1.952, 1.84, 2.374], [7.954, 3.519, 4.627], [3.092, 5.739, 8.49], [11.07, 3.187, 1.582], [5.477, 8.703, 1.003], [5.567, 1.977, 8.159], [11.202, 6.663, 0.948], [3.464, 0.186, 0.926], [3.999, 0.909, 5.198], [4.506, 10.038, 10.24], [5.943, 1.77, 0.743], [6.614, 1.448, 5.753], [10.293, 2.428, 5.22], [10.9, 0.187, 9.455], [7.194, 11.266, 11.252], [6.404, 7.965, 9.889], [3.402, 11.364, 7.591], [5.859, 4.022, 6.655], [3.816, 9.181, 5.211], [9.928, 9.827, 4.998], [1.344, 9.264, 9.157], [10.274, 8.402, 2.668], [10.265, 8.553, 10.484], [10.77, 8.961, 7.39], [8.873, 10.92, 1.843], [6.239, 11.576, 2.693], [5.227, 4.163, 9.794], [10.081, 5.069, 6.731], [7.934, 3.354, 9.803], [0.414, 10.504, 3.269], [10.218, 4.731, 10.597], [2.066, 11.531, 10.074], [1.255, 8.838, 5.345], [5.014, 6.277, 0.314], [3.024, 6.303, 5.79], [8.771, 1.761, 1.306], [10.757, 7.151, 5.137], [1.764, 9.487, 0.946], [10.413, 2.609, 8.764], [7.518, 5.35, 8.207], [0.912, 2.618, 10.909], [8.6, 0.478, 4.27], [0.839, 6.757, 7.466], [0.989, 4.036, 8.214], [8.255, 2.834, 7.38], [3.244, 7.538, 10.533], [4.946, 3.213, 4.504], [7.254, 9.919, 5.962], [1.061, 4.41, 5.427], [6.111, 5.074, 2.829], [1.242, 7.507, 3.33], [3.254, 3.181, 6.854], [3.376, 8.547, 8.045], [7.496, 7.585, 2.496], [0.835, 6.763, 10.256], [10.055, 6.409, 8.82], [6.646, 6.229, 5.267], [0.279, 0.26, 0.981], [9.176, 0.339, 6.977], [8.807, 6.789, 0.118], [3.404, 2.964, 0.186], [1.812, 4.757, 1.306], [8.383, 10.163, 8.881], [3.945, 7.224, 3.145], [3.016, 11.111, 3.318]]}}, "structure_relaxed_by_dft": {"cubic_cell_side_angstrom": 11.557, "positions_angstrom": {"Bi": [[7.558, 10.062, 3.915], [0.151, 10.223, 10.571], [4.399, 1.314, 10.909], [8.853, 0.982, 8.975], [10.606, 4.466, 4.652], [8.06, 9.174, 10.717], [8.983, 3.849, 0.705], [3.524, 4.88, 10.825], [10.228, 0.687, 2.542], [2.493, 10.88, 5.425], [6.563, 7.042, 7.182], [0.782, 1.857, 8.816], [4.255, 1.313, 2.929], [1.644, 7.031, 1.292]], "Hf": [[9.38, 4.335, 8.496], [8.872, 9.786, 6.936], [5.586, 6.834, 2.13]], "Nb": [[10.59, 6.591, 10.592], [2.112, 4.618, 6.863], [8.522, 1.784, 5.643], [1.199, 2.966, 1.027], [6.456, 3.591, 8.528], [7.195, 0.441, 1.183], [4.923, 2.145, 6.277], [11.261, 8.904, 4.139], [9.157, 6.984, 1.93], [2.796, 7.665, 4.639], [2.15, 7.277, 8.7], [10.524, 7.09, 6.928], [3.082, 10.221, 8.918], [6.335, 4.457, 4.563], [1.84, 11.064, 1.726], [4.932, 8.207, 10.885]], "O": [[9.221, 5.269, 2.547], [8.547, 7.675, 6.936], [1.849, 1.762, 2.339], [7.939, 3.54, 4.623], [3.11, 5.666, 8.462], [10.904, 3.134, 1.543], [5.497, 8.663, 1.009], [5.558, 1.901, 8.116], [11.117, 6.613, 0.952], [3.456, 0.158, 0.886], [3.964, 0.911, 5.129], [4.492, 9.971, 10.183], [5.899, 1.832, 0.804], [6.556, 1.458, 5.657], [10.238, 2.357, 5.108], [10.858, 0.171, 9.318], [6.958, 11.173, 11.126], [6.441, 7.926, 9.815], [3.416, 11.324, 7.521], [5.806, 3.976, 6.641], [3.777, 9.158, 5.198], [9.759, 9.727, 4.939], [1.369, 9.181, 9.041], [10.232, 8.394, 2.588], [10.17, 8.436, 10.339], [10.71, 8.88, 7.311], [8.727, 10.802, 1.776], [6.112, 11.476, 2.699], [5.168, 4.023, 9.792], [9.984, 5.015, 6.622], [7.892, 3.307, 9.773], [0.388, 10.488, 3.277], [10.109, 4.661, 10.528], [2.056, 11.443, 9.981], [1.234, 8.81, 5.346], [5.01, 6.233, 0.314], [3.042, 6.278, 5.792], [8.68, 1.714, 1.204], [10.656, 7.072, 5.037], [1.723, 9.403, 0.93], [10.349, 2.564, 8.643], [7.446, 5.312, 8.185], [0.902, 2.616, 10.773], [8.511, 0.468, 4.204], [0.873, 6.699, 7.38], [0.945, 4.038, 8.136], [8.177, 2.795, 7.347], [3.229, 7.49, 10.488], [4.884, 3.207, 4.472], [7.13, 9.758, 5.996], [1.084, 4.392, 5.336], [6.107, 5.006, 2.772], [1.236, 7.497, 3.332], [3.21, 3.112, 6.837], [3.46, 8.465, 8.002], [7.459, 7.558, 2.54], [0.867, 6.683, 10.188], [10.035, 6.31, 8.724], [6.49, 6.219, 5.215], [0.24, 0.233, 0.912], [9.081, 0.322, 6.909], [8.702, 6.726, 0.127], [3.343, 2.912, 0.236], [1.77, 4.716, 1.288], [8.356, 10.095, 8.859], [3.915, 7.184, 3.116], [2.988, 10.995, 3.284]]}}, "run_times": ["melt and quench on the learned potential PET-MAD-S 1.6 (with VASP's single points, to correct its pressure), 6 runs (100 to 101 atoms): 10,911 to 14,157 s each on 4 vCPUs (AMD EPYC, Intel Xeon).", "r²SCAN+rVV10 relaxation in VASP, 6 runs (100 to 101 atoms): 651 to 1,829 s each on 16 vCPUs (AMD EPYC, Intel Xeon).", "r²SCAN response to a field in VASP, with no result, 2 runs: 6,465 to 8,384 s each on 16 vCPUs (AMD EPYC).", "r²SCAN+rVV10 elastic constants in VASP, 6 runs (100 to 101 atoms): 1,032 to 2,048 s each on 16 vCPUs (AMD EPYC, Intel Xeon).", "HSE06 levels in VASP, 4 runs (100 to 101 atoms): 288 to 379 s each on 16 vCPUs (AMD EPYC, Intel Xeon).", "r²SCAN optical spectrum in VASP, 4 runs (100 to 101 atoms): 1,030 to 1,299 s each on 16 vCPUs (AMD EPYC).", "r²SCAN response to a field in VASP, 2 runs (101 atoms): 1,422 to 8,030 s each on 16 vCPUs (AMD EPYC, Intel Xeon).", "r²SCAN response to a field in VASP (again, by damped steps, as the Born charges had missed their sum rule), with no result: 6,244 s on 16 vCPUs (Intel Xeon).", "r²SCAN response to a field in VASP (again, by damped steps, as the Born charges had missed their sum rule) (101 atoms): 3,561 s on 16 vCPUs (Intel Xeon).", "r²SCAN+rVV10 force constants in VASP (101 atoms): 770 s on 16 vCPUs (Intel Xeon)."]}